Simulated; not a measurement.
{"material": "amorphous Ge₀.₇Zr₀.₃O₂ on GaN", "family": "amorphous insulators on GaN and silicon carbide", "design": {"channel": "GaN", "host": "Ge", "guest": "Zr", "share": 0.3, "nitrogen": 0}, "what": "one periodic stack of amorphous Ge₀.₇Zr₀.₃O₂ and GaN(0001), with two interfaces", "formula": "Ga120Zr12Ge28H18N120O89", "method": "Quenched from the melt with the learned potential PET-MAD, and partly relaxed in r²SCAN with the channel's inner planes held. The barriers use this stack's line-up, HSE06 edges for the channel, and dielectric-dependent PBE0 edges for the vibrating glass. The channel is two mirrored halves, whose backs are capped with hydrogen and face each other across a gap.", "check_against_measurements": {"summary": "Barriers for holes were compared with 18 photoemission values from three groups, mostly of simple oxides on GaN. A change of insulator within one group's values was 0.63 eV off, against 1.03 eV for predicting no change, but among the metal oxides alone it was hardly better than predicting no change. Barriers for electrons failed the same check (1.6 eV off, no better than no change), and oxynitrides, the interface's own dipole and the other properties are unchecked.", "properties": {"barrier for holes": {"bar": "missed, with an error in a change of 0.63 eV, where 0.5 was allowed and predicting no change gives 1.03", "least_change_taken_as_resolved": "0.65 eV"}}, "failed": {"barrier for electrons": "an error in a change of 1.63 eV, against a bar of 0.50 and 1.60 for predicting no change"}}, "known_limit": "Against 12 measured cases on GaN and SiC, ten of this method's conduction edges were within about 0.8 eV, as often high as low. MgO's was about 3 eV too low, and that of an oxide of Al and Ti 1.5 eV too high. So a change in the barrier for electrons between insulators was no better than predicting none.", "caveats": ["By our own rule, a cell is partly crystallised if its cations' strongest Bragg peak is over half a perfect crystal's. Glassy ones have 0.15 to 0.4 of it, and some lie between.", "The hybrid's gaps of these glasses can miss those of real films by about 2 eV either way. Silica's is 9.9 eV against a measured 8.9 (Afanas'ev and Stesmans, 2000), and MgO's barriers on GaN are 2.3 eV for holes and 0.1 for electrons, against a measured 1.2 and 2.8 (Supardan and colleagues, 2019)."], "quench_ps": 13.8, "partly_crystallised": false, "strongest_bragg_peak_of_the_cations": 0.255, "barriers_ev": {"electrons": 1.349, "holes": 1.839}, "r2scan_gap_at_one_k_point_ev": 2.054, "largest_force_left_ev_angstrom": 0.276, "structure_from_learned_potential": {"lattice_angstrom": [[9.567, 5.524, 0.0], [-9.567, 5.524, 0.0], [0.0, 0.0, 50.648]], "sites_fractional": [["Ga", 0.0009, 0.4999, 0.5556], ["Ga", 0.1685, 0.8396, 0.556], ["Ga", 0.9984, 0.0008, 0.5546], ["Ga", 0.1651, 0.3331, 0.5523], ["Ga", 0.3312, 0.6658, 0.5546], ["Ga", 0.339, 0.174, 0.5535], ["Ga", 0.4974, 0.5006, 0.5514], ["Ga", 0.6673, 0.8331, 0.5549], ["Ga", 0.4991, 0.9996, 0.5546], ["Ga", 0.6672, 0.3298, 0.5521], ["Ga", 0.825, 0.6612, 0.5557], ["Ga", 0.8342, 0.1665, 0.5519], ["N", 0.1648, 0.6705, 0.5425], ["N", 0.3338, 0.0033, 0.5412], ["N", 0.1683, 0.167, 0.5416], ["N", 0.3297, 0.4997, 0.5403], ["N", 0.4994, 0.8323, 0.5425], ["N", 0.5037, 0.3352, 0.5398], ["N", 0.6657, 0.6677, 0.5407], ["N", 0.8321, 0.9983, 0.5408], ["N", 0.6655, 0.1629, 0.5406], ["N", 0.8353, 0.5008, 0.5423], ["N", 0.9954, 0.8303, 0.5434], ["N", 0.0001, 0.3359, 0.5402], ["Ga", 0.1662, 0.6674, 0.5037], ["Ga", 0.3333, 0.0001, 0.5031], ["Ga", 0.167, 0.1665, 0.5029], ["Ga", 0.3326, 0.5003, 0.5023], ["Ga", 0.5001, 0.8332, 0.5035], ["Ga", 0.5002, 0.3331, 0.502], ["Ga", 0.6673, 0.6675, 0.5027], ["Ga", 0.833, 0.9992, 0.5027], ["Ga", 0.666, 0.1655, 0.5024], ["Ga", 0.8344, 0.5009, 0.5033], ["Ga", 0.9995, 0.8327, 0.5039], ["Ga", 0.0001, 0.3343, 0.5024], ["N", 0.0, 0.5, 0.4901], ["N", 0.1667, 0.8333, 0.4901], ["N", 0.0, 0.0, 0.4901], ["N", 0.1667, 0.3333, 0.4901], ["N", 0.3333, 0.6667, 0.4901], ["N", 0.3333, 0.1667, 0.4901], ["N", 0.5, 0.5, 0.4901], ["N", 0.6667, 0.8333, 0.4901], ["N", 0.5, 0.0, 0.4901], ["N", 0.6667, 0.3333, 0.4901], ["N", 0.8333, 0.6667, 0.4901], ["N", 0.8333, 0.1667, 0.4901], ["Ga", 0.0, 0.5, 0.4514], ["Ga", 0.1667, 0.8333, 0.4514], ["Ga", 0.0, 0.0, 0.4514], ["Ga", 0.1667, 0.3333, 0.4514], ["Ga", 0.3333, 0.6667, 0.4514], ["Ga", 0.3333, 0.1667, 0.4514], ["Ga", 0.5, 0.5, 0.4514], ["Ga", 0.6667, 0.8333, 0.4514], ["Ga", 0.5, 0.0, 0.4514], ["Ga", 0.6667, 0.3333, 0.4514], ["Ga", 0.8333, 0.6667, 0.4514], ["Ga", 0.8333, 0.1667, 0.4514], ["N", 0.1667, 0.6667, 0.4388], ["N", 0.3333, 1.0, 0.4388], ["N", 0.1667, 0.1667, 0.4388], ["N", 0.3333, 0.5, 0.4388], ["N", 0.5, 0.8333, 0.4388], ["N", 0.5, 0.3333, 0.4388], ["N", 0.6667, 0.6667, 0.4388], ["N", 0.8333, 1.0, 0.4388], ["N", 0.6667, 0.1667, 0.4388], ["N", 0.8333, 0.5, 0.4388], ["N", 0.0, 0.8333, 0.4388], ["N", 1.0, 0.3333, 0.4388], ["Ga", 0.1667, 0.6667, 0.4001], ["Ga", 0.3333, 1.0, 0.4001], ["Ga", 0.1667, 0.1667, 0.4001], ["Ga", 0.3333, 0.5, 0.4001], ["Ga", 0.5, 0.8333, 0.4001], ["Ga", 0.5, 0.3333, 0.4001], ["Ga", 0.6667, 0.6667, 0.4001], ["Ga", 0.8333, 1.0, 0.4001], ["Ga", 0.6667, 0.1667, 0.4001], ["Ga", 0.8333, 0.5, 0.4001], ["Ga", 0.0, 0.8333, 0.4001], ["Ga", 1.0, 0.3333, 0.4001], ["N", 0.0, 0.5, 0.3875], ["N", 0.1667, 0.8333, 0.3875], ["N", 0.0, 0.0, 0.3875], ["N", 0.1667, 0.3333, 0.3875], ["N", 0.3333, 0.6667, 0.3875], ["N", 0.3333, 0.1667, 0.3875], ["N", 0.5, 0.5, 0.3875], ["N", 0.6667, 0.8333, 0.3875], ["N", 0.5, 0.0, 0.3875], ["N", 0.6667, 0.3333, 0.3875], ["N", 0.8333, 0.6667, 0.3875], ["N", 0.8333, 0.1667, 0.3875], ["Ga", 0.0, 0.5, 0.3489], ["Ga", 0.1667, 0.8333, 0.3489], ["Ga", 0.0, 0.0, 0.3489], ["Ga", 0.1667, 0.3333, 0.3489], ["Ga", 0.3333, 0.6667, 0.3489], ["Ga", 0.3333, 0.1667, 0.3489], ["Ga", 0.5, 0.5, 0.3489], ["Ga", 0.6667, 0.8333, 0.3489], ["Ga", 0.5, 0.0, 0.3489], ["Ga", 0.6667, 0.3333, 0.3489], ["Ga", 0.8333, 0.6667, 0.3489], ["Ga", 0.8333, 0.1667, 0.3489], ["N", 0.1667, 0.6667, 0.3362], ["N", 0.3333, 1.0, 0.3362], ["N", 0.1667, 0.1667, 0.3362], ["N", 0.3333, 0.5, 0.3362], ["N", 0.5, 0.8333, 0.3362], ["N", 0.5, 0.3333, 0.3362], ["N", 0.6667, 0.6667, 0.3362], ["N", 0.8333, 1.0, 0.3362], ["N", 0.6667, 0.1667, 0.3362], ["N", 0.8333, 0.5, 0.3362], ["N", 0.0, 0.8333, 0.3362], ["N", 1.0, 0.3333, 0.3362], ["H", 0.3333, 1.0, 0.3161], ["H", 0.1667, 0.1667, 0.3161], ["H", 0.3333, 0.5, 0.3161], ["H", 0.5, 0.8333, 0.3161], ["H", 0.6667, 0.6667, 0.3161], ["H", 0.6667, 0.1667, 0.3161], ["H", 0.8333, 0.5, 0.3161], ["H", 0.0, 0.8333, 0.3161], ["H", 1.0, 0.3333, 0.3161], ["Ga", 0.0115, 0.5076, 0.9978], ["Ga", 0.1751, 0.838, 0.9999], ["Ga", 0.0031, 0.0041, 0.9982], ["Ga", 0.1766, 0.3365, 0.0005], ["Ga", 0.3432, 0.6694, 0.0023], ["Ga", 0.3288, 0.1645, 0.0003], ["Ga", 0.5012, 0.5004, 0.0002], ["Ga", 0.6715, 0.8325, 0.003], ["Ga", 0.507, 0.9984, 0.0023], ["Ga", 0.6724, 0.3385, 0.9992], ["Ga", 0.8403, 0.6701, 0.0015], ["Ga", 0.8351, 0.1662, 0.9971], ["N", 0.1739, 0.6707, 0.0127], ["N", 0.3403, 0.0017, 0.013], ["N", 0.165, 0.1661, 0.0137], ["N", 0.3396, 0.5027, 0.0146], ["N", 0.5069, 0.8348, 0.0152], ["N", 0.501, 0.332, 0.0111], ["N", 0.6706, 0.6638, 0.0141], ["N", 0.8362, 0.0044, 0.0128], ["N", 0.6725, 0.172, 0.0115], ["N", 0.8413, 0.5001, 0.0124], ["N", 0.0085, 0.8394, 0.0118], ["N", 0.0041, 0.3347, 0.0097], ["Ga", 0.1671, 0.6669, 0.0511], ["Ga", 0.3338, 0.9999, 0.0514], ["Ga", 0.1657, 0.1661, 0.0514], ["Ga", 0.3343, 0.5002, 0.0521], ["Ga", 0.5007, 0.8332, 0.0526], ["Ga", 0.4999, 0.3331, 0.0507], ["Ga", 0.6668, 0.6659, 0.0519], ["Ga", 0.8344, 0.0016, 0.051], ["Ga", 0.6684, 0.1679, 0.0507], ["Ga", 0.8348, 0.4997, 0.0509], ["Ga", 0.0016, 0.8352, 0.0508], ["Ga", 0.0003, 0.3333, 0.0499], ["N", 0.0, 0.5, 0.0639], ["N", 0.1667, 0.8333, 0.0639], ["N", 0.0, 0.0, 0.0639], ["N", 0.1667, 0.3333, 0.0639], ["N", 0.3333, 0.6667, 0.0639], ["N", 0.3333, 0.1667, 0.0639], ["N", 0.5, 0.5, 0.0639], ["N", 0.6667, 0.8333, 0.0639], ["N", 0.5, 0.0, 0.0639], ["N", 0.6667, 0.3333, 0.0639], ["N", 0.8333, 0.6667, 0.0639], ["N", 0.8333, 0.1667, 0.0639], ["Ga", 0.0, 0.5, 0.1026], ["Ga", 0.1667, 0.8333, 0.1026], ["Ga", 0.0, 0.0, 0.1026], ["Ga", 0.1667, 0.3333, 0.1026], ["Ga", 0.3333, 0.6667, 0.1026], ["Ga", 0.3333, 0.1667, 0.1026], ["Ga", 0.5, 0.5, 0.1026], ["Ga", 0.6667, 0.8333, 0.1026], ["Ga", 0.5, 0.0, 0.1026], ["Ga", 0.6667, 0.3333, 0.1026], ["Ga", 0.8333, 0.6667, 0.1026], ["Ga", 0.8333, 0.1667, 0.1026], ["N", 0.1667, 0.6667, 0.1152], ["N", 0.3333, 1.0, 0.1152], ["N", 0.1667, 0.1667, 0.1152], ["N", 0.3333, 0.5, 0.1152], ["N", 0.5, 0.8333, 0.1152], ["N", 0.5, 0.3333, 0.1152], ["N", 0.6667, 0.6667, 0.1152], ["N", 0.8333, 1.0, 0.1152], ["N", 0.6667, 0.1667, 0.1152], ["N", 0.8333, 0.5, 0.1152], ["N", 0.0, 0.8333, 0.1152], ["N", 1.0, 0.3333, 0.1152], ["Ga", 0.1667, 0.6667, 0.1538], ["Ga", 0.3333, 1.0, 0.1538], ["Ga", 0.1667, 0.1667, 0.1538], ["Ga", 0.3333, 0.5, 0.1538], ["Ga", 0.5, 0.8333, 0.1538], ["Ga", 0.5, 0.3333, 0.1538], ["Ga", 0.6667, 0.6667, 0.1538], ["Ga", 0.8333, 1.0, 0.1538], ["Ga", 0.6667, 0.1667, 0.1538], ["Ga", 0.8333, 0.5, 0.1538], ["Ga", 0.0, 0.8333, 0.1538], ["Ga", 1.0, 0.3333, 0.1538], ["N", 0.0, 0.5, 0.1665], ["N", 0.1667, 0.8333, 0.1665], ["N", 0.0, 0.0, 0.1665], ["N", 0.1667, 0.3333, 0.1665], ["N", 0.3333, 0.6667, 0.1665], ["N", 0.3333, 0.1667, 0.1665], ["N", 0.5, 0.5, 0.1665], ["N", 0.6667, 0.8333, 0.1665], ["N", 0.5, 0.0, 0.1665], ["N", 0.6667, 0.3333, 0.1665], ["N", 0.8333, 0.6667, 0.1665], ["N", 0.8333, 0.1667, 0.1665], ["Ga", 0.0, 0.5, 0.2051], ["Ga", 0.1667, 0.8333, 0.2051], ["Ga", 0.0, 0.0, 0.2051], ["Ga", 0.1667, 0.3333, 0.2051], ["Ga", 0.3333, 0.6667, 0.2051], ["Ga", 0.3333, 0.1667, 0.2051], ["Ga", 0.5, 0.5, 0.2051], ["Ga", 0.6667, 0.8333, 0.2051], ["Ga", 0.5, 0.0, 0.2051], ["Ga", 0.6667, 0.3333, 0.2051], ["Ga", 0.8333, 0.6667, 0.2051], ["Ga", 0.8333, 0.1667, 0.2051], ["N", 0.1667, 0.6667, 0.2178], ["N", 0.3333, 1.0, 0.2178], ["N", 0.1667, 0.1667, 0.2178], ["N", 0.3333, 0.5, 0.2178], ["N", 0.5, 0.8333, 0.2178], ["N", 0.5, 0.3333, 0.2178], ["N", 0.6667, 0.6667, 0.2178], ["N", 0.8333, 1.0, 0.2178], ["N", 0.6667, 0.1667, 0.2178], ["N", 0.8333, 0.5, 0.2178], ["N", 0.0, 0.8333, 0.2178], ["N", 1.0, 0.3333, 0.2178], ["H", 0.3333, 1.0, 0.2379], ["H", 0.1667, 0.1667, 0.2379], ["H", 0.3333, 0.5, 0.2379], ["H", 0.5, 0.8333, 0.2379], ["H", 0.6667, 0.6667, 0.2379], ["H", 0.6667, 0.1667, 0.2379], ["H", 0.8333, 0.5, 0.2379], ["H", 0.0, 0.8333, 0.2379], ["H", 1.0, 0.3333, 0.2379], ["O", 0.832, 0.62, 0.8605], ["O", 0.3767, 0.1907, 0.5905], ["O", 0.0089, 0.637, 0.914], ["O", 0.3996, 0.5427, 0.9252], ["O", 0.142, 0.8171, 0.7141], ["Ge", 0.0601, 0.3755, 0.8992], ["O", 0.1131, 0.3086, 0.9252], ["O", 0.9429, 0.1793, 0.6898], ["O", 0.6305, 0.0587, 0.9069], ["Ge", 0.1549, 0.8477, 0.6801], ["O", 0.772, 0.6252, 0.5918], ["O", 0.3984, 0.0761, 0.8766], ["O", 0.1277, 0.1903, 0.6334], ["Ge", 0.7386, 0.3335, 0.7247], ["O", 0.1153, 0.9768, 0.6713], ["O", 0.7192, 0.5945, 0.6738], ["Ge", 0.0107, 0.7317, 0.8467], ["O", 0.2765, 0.3563, 0.9703], ["O", 0.0577, 0.5388, 0.7491], ["O", 0.4507, 0.8468, 0.8737], ["O", 0.3568, 0.2771, 0.9238], ["O", 0.914, 0.2919, 0.8203], ["O", 0.5578, 0.5406, 0.9631], ["Ge", 0.5307, 0.0275, 0.8769], ["O", 0.8031, 0.15, 0.9595], ["Ge", 0.2155, 0.0, 0.8808], ["O", 0.5741, 0.2179, 0.7377], ["Ge", 0.5197, 0.6799, 0.9493], ["O", 0.4365, 0.0732, 0.9339], ["O", 0.9, 0.9825, 0.7907], ["O", 0.8815, 0.8538, 0.8749], ["O", 0.0071, 0.4814, 0.5926], ["O", 0.2006, 0.4264, 0.7257], ["Ge", 0.0405, 0.429, 0.723], ["O", 0.2073, 0.8226, 0.9623], ["O", 0.2198, 0.2925, 0.6804], ["O", 0.8505, 0.1768, 0.588], ["O", 0.192, 0.4747, 0.637], ["O", 0.6774, 0.3625, 0.9612], ["Ge", 0.12, 0.6661, 0.9397], ["O", 0.3096, 0.635, 0.5901], ["O", 0.7981, 0.5031, 0.7361], ["O", 0.5789, 0.7941, 0.9218], ["O", 0.1337, 0.0926, 0.8696], ["O", 0.0016, 0.8319, 0.8212], ["Zr", 0.6927, 0.2166, 0.931], ["O", 0.992, 0.2521, 0.8733], ["Ge", 0.9535, 0.0413, 0.8751], ["Ge", 0.8717, 0.9146, 0.758], ["Ge", 0.3491, 0.024, 0.6021], ["O", 0.5835, 0.6075, 0.6305], ["O", 0.2504, 0.085, 0.9685], ["Ge", 0.9166, 0.4496, 0.8265], ["O", 0.9271, 0.3953, 0.645], ["O", 0.1759, 0.9791, 0.915], ["Zr", 0.5594, 0.3934, 0.6091], ["O", 0.8475, 0.3874, 0.8592], ["Ge", 0.8403, 0.2004, 0.8504], ["O", 0.8594, 0.5015, 0.7989], ["Ge", 0.2824, 0.3729, 0.9365], ["Ge", 0.3175, 0.4063, 0.7057], ["Ge", 0.2962, 0.1096, 0.9357], ["Ge", 0.9978, 0.1608, 0.6055], ["Zr", 0.0474, 0.3117, 0.6599], ["O", 0.2089, 0.5291, 0.889], ["O", 0.0929, 0.8024, 0.767], ["Ge", 0.7326, 0.7191, 0.8605], ["O", 0.7089, 0.3295, 0.6906], ["Zr", 0.8308, 0.492, 0.8943], ["O", 0.2983, 0.7574, 0.9238], ["Ge", 0.5439, 0.5275, 0.6619], ["Zr", 0.7832, 0.0155, 0.7031], ["Zr", 0.8078, 0.9822, 0.9414], ["Zr", 0.4208, 0.6784, 0.8921], ["Ge", 0.1426, 0.9168, 0.741], ["O", 0.8214, 0.7408, 0.7729], ["O", 0.6083, 0.0044, 0.6911], ["O", 0.1898, 0.8862, 0.5916], ["O", 0.9788, 0.7103, 0.6699], ["O", 0.4562, 0.3562, 0.6484], ["O", 0.3989, 0.1409, 0.6897], ["O", 0.9014, 0.0425, 0.9078], ["O", 0.6694, 0.3188, 0.5887], ["O", 0.6577, 0.3231, 0.9057], ["O", 0.5667, 0.6474, 0.8732], ["O", 0.1433, 0.8311, 0.8684], ["Ge", 0.856, 0.7761, 0.6665], ["O", 0.6755, 0.8131, 0.9668], ["O", 0.9026, 0.1738, 0.633], ["O", 0.3542, 0.0686, 0.6361], ["O", 0.8543, 0.8276, 0.6343], ["O", 0.056, 0.5287, 0.9619], ["O", 0.5245, 0.9673, 0.9667], ["O", 0.8545, 0.6593, 0.9659], ["O", 0.0162, 0.9691, 0.7373], ["O", 0.6794, 0.8311, 0.5912], ["O", 0.1391, 0.3265, 0.5897], ["O", 0.8151, 0.8665, 0.6885], ["Zr", 0.2557, 0.1639, 0.6553], ["O", 0.73, 0.5757, 0.9166], ["Ge", 0.3818, 0.9, 0.9461], ["O", 0.6296, 0.1393, 0.6395], ["Ge", 0.7261, 0.7328, 0.61], ["O", 0.4514, 0.551, 0.6876], ["O", 0.6548, 0.1246, 0.8531], ["O", 0.996, 0.0209, 0.5904], ["O", 0.4823, 0.4748, 0.5866], ["O", 0.0606, 0.6124, 0.8361], ["Ge", 0.42, 0.1938, 0.7232], ["Ge", 0.8559, 0.8219, 0.8056], ["Ge", 0.7084, 0.5337, 0.9493], ["O", 0.8472, 0.041, 0.849], ["O", 0.7279, 0.4292, 0.6349], ["O", 0.7583, 0.9472, 0.7408], ["O", 0.3065, 0.8581, 0.669], ["O", 0.3805, 0.6736, 0.9671], ["O", 0.3011, 0.0691, 0.7448], ["O", 0.0232, 0.4676, 0.6901], ["Ge", 0.1673, 0.4953, 0.6042], ["O", 0.9014, 0.3606, 0.9123], ["O", 0.7128, 0.7365, 0.8264], ["Zr", 0.9365, 0.6034, 0.7649], ["O", 0.9584, 0.0055, 0.9636], ["Zr", 0.4927, 0.0471, 0.6679], ["Zr", 0.8456, 0.4815, 0.6675], ["Zr", 0.7838, 0.2727, 0.6171], ["O", 0.8651, 0.2822, 0.731], ["O", 0.4868, 0.0043, 0.5909], ["O", 0.4071, 0.3456, 0.7251]]}, "structure_after_r2scan": {"lattice_angstrom": [[9.567, 5.524, 0.0], [-9.567, 5.524, 0.0], [0.0, 0.0, 50.648]], "sites_fractional": [["Ga", 0.9983, 0.4985, 0.5555], ["Ga", 0.1661, 0.8375, 0.5555], ["Ga", 0.9962, 0.9992, 0.5543], ["Ga", 0.1628, 0.3316, 0.5526], ["Ga", 0.3291, 0.664, 0.5548], ["Ga", 0.3365, 0.1718, 0.5532], ["Ga", 0.4967, 0.4995, 0.5513], ["Ga", 0.6651, 0.8315, 0.5549], ["Ga", 0.497, 0.9986, 0.5546], ["Ga", 0.6652, 0.3294, 0.5524], ["Ga", 0.8245, 0.6618, 0.5557], ["Ga", 0.8317, 0.1655, 0.5518], ["N", 0.1632, 0.6687, 0.5425], ["N", 0.3321, 0.002, 0.5411], ["N", 0.1664, 0.1661, 0.5416], ["N", 0.3283, 0.4982, 0.5406], ["N", 0.4971, 0.8311, 0.5426], ["N", 0.5015, 0.3334, 0.5398], ["N", 0.6645, 0.6669, 0.5407], ["N", 0.8299, 0.9972, 0.5408], ["N", 0.6634, 0.1624, 0.5407], ["N", 0.8331, 0.5001, 0.5424], ["N", 0.9945, 0.83, 0.5431], ["N", 0.9985, 0.3347, 0.5403], ["Ga", 0.166, 0.6671, 0.5036], ["Ga", 0.3332, 0.0, 0.5029], ["Ga", 0.1667, 0.1665, 0.5028], ["Ga", 0.3324, 0.5001, 0.5024], ["Ga", 0.4999, 0.833, 0.5035], ["Ga", 0.5001, 0.333, 0.502], ["Ga", 0.6673, 0.6675, 0.5027], ["Ga", 0.8326, 0.999, 0.5027], ["Ga", 0.6657, 0.1656, 0.5025], ["Ga", 0.8342, 0.5009, 0.5033], ["Ga", 0.9992, 0.8325, 0.5038], ["Ga", 1.0, 0.3343, 0.5024], ["N", 0.0, 0.5, 0.4901], ["N", 0.1667, 0.8333, 0.4901], ["N", 0.0, 0.0, 0.4901], ["N", 0.1667, 0.3333, 0.4901], ["N", 0.3333, 0.6667, 0.4901], ["N", 0.3333, 0.1667, 0.4901], ["N", 0.5, 0.5, 0.4901], ["N", 0.6667, 0.8333, 0.4901], ["N", 0.5, 0.0, 0.4901], ["N", 0.6667, 0.3333, 0.4901], ["N", 0.8333, 0.6667, 0.4901], ["N", 0.8333, 0.1667, 0.4901], ["Ga", 0.0, 0.5, 0.4514], ["Ga", 0.1667, 0.8333, 0.4514], ["Ga", 0.0, 0.0, 0.4514], ["Ga", 0.1667, 0.3333, 0.4514], ["Ga", 0.3333, 0.6667, 0.4514], ["Ga", 0.3333, 0.1667, 0.4514], ["Ga", 0.5, 0.5, 0.4514], ["Ga", 0.6667, 0.8333, 0.4514], ["Ga", 0.5, 0.0, 0.4514], ["Ga", 0.6667, 0.3333, 0.4514], ["Ga", 0.8333, 0.6667, 0.4514], ["Ga", 0.8333, 0.1667, 0.4514], ["N", 0.1667, 0.6667, 0.4388], ["N", 0.3333, 1.0, 0.4388], ["N", 0.1667, 0.1667, 0.4388], ["N", 0.3333, 0.5, 0.4388], ["N", 0.5, 0.8333, 0.4388], ["N", 0.5, 0.3333, 0.4388], ["N", 0.6667, 0.6667, 0.4388], ["N", 0.8333, 1.0, 0.4388], ["N", 0.6667, 0.1667, 0.4388], ["N", 0.8333, 0.5, 0.4388], ["N", 0.0, 0.8333, 0.4388], ["N", 1.0, 0.3333, 0.4388], ["Ga", 0.1667, 0.6667, 0.4001], ["Ga", 0.3333, 1.0, 0.4001], ["Ga", 0.1667, 0.1667, 0.4001], ["Ga", 0.3333, 0.5, 0.4001], ["Ga", 0.5, 0.8333, 0.4001], ["Ga", 0.5, 0.3333, 0.4001], ["Ga", 0.6667, 0.6667, 0.4001], ["Ga", 0.8333, 1.0, 0.4001], ["Ga", 0.6667, 0.1667, 0.4001], ["Ga", 0.8333, 0.5, 0.4001], ["Ga", 0.0, 0.8333, 0.4001], ["Ga", 1.0, 0.3333, 0.4001], ["N", 0.0, 0.5, 0.3875], ["N", 0.1667, 0.8333, 0.3875], ["N", 0.0, 0.0, 0.3875], ["N", 0.1667, 0.3333, 0.3875], ["N", 0.3333, 0.6667, 0.3875], ["N", 0.3333, 0.1667, 0.3875], ["N", 0.5, 0.5, 0.3875], ["N", 0.6667, 0.8333, 0.3875], ["N", 0.5, 0.0, 0.3875], ["N", 0.6667, 0.3333, 0.3875], ["N", 0.8333, 0.6667, 0.3875], ["N", 0.8333, 0.1667, 0.3875], ["Ga", 0.0, 0.5, 0.3489], ["Ga", 0.1667, 0.8333, 0.3489], ["Ga", 0.0, 0.0, 0.3489], ["Ga", 0.1667, 0.3333, 0.3489], ["Ga", 0.3333, 0.6667, 0.3489], ["Ga", 0.3333, 0.1667, 0.3489], ["Ga", 0.5, 0.5, 0.3489], ["Ga", 0.6667, 0.8333, 0.3489], ["Ga", 0.5, 0.0, 0.3489], ["Ga", 0.6667, 0.3333, 0.3489], ["Ga", 0.8333, 0.6667, 0.3489], ["Ga", 0.8333, 0.1667, 0.3489], ["N", 0.1667, 0.6667, 0.3362], ["N", 0.3333, 1.0, 0.3362], ["N", 0.1667, 0.1667, 0.3362], ["N", 0.3333, 0.5, 0.3362], ["N", 0.5, 0.8333, 0.3362], ["N", 0.5, 0.3333, 0.3362], ["N", 0.6667, 0.6667, 0.3362], ["N", 0.8333, 1.0, 0.3362], ["N", 0.6667, 0.1667, 0.3362], ["N", 0.8333, 0.5, 0.3362], ["N", 0.0, 0.8333, 0.3362], ["N", 1.0, 0.3333, 0.3362], ["H", 0.3333, 1.0, 0.3161], ["H", 0.1667, 0.1667, 0.3161], ["H", 0.3333, 0.5, 0.3161], ["H", 0.5, 0.8333, 0.3161], ["H", 0.6667, 0.6667, 0.3161], ["H", 0.6667, 0.1667, 0.3161], ["H", 0.8333, 0.5, 0.3161], ["H", 0.0, 0.8333, 0.3161], ["H", 1.0, 0.3333, 0.3161], ["Ga", 0.0055, 0.5042, 0.9985], ["Ga", 0.1737, 0.8375, 0.9988], ["Ga", 0.0048, 0.0034, 0.9998], ["Ga", 0.1721, 0.3343, 0.0005], ["Ga", 0.3362, 0.6698, 0.003], ["Ga", 0.3296, 0.1635, 0.0003], ["Ga", 0.4986, 0.5012, 0.0012], ["Ga", 0.6675, 0.8306, 0.0012], ["Ga", 0.5035, 0.9994, 0.0009], ["Ga", 0.6683, 0.3381, 0.9995], ["Ga", 0.8374, 0.6681, 0.0012], ["Ga", 0.8314, 0.167, 0.9974], ["N", 0.1686, 0.6691, 0.013], ["N", 0.3375, 0.9993, 0.0132], ["N", 0.1667, 0.1667, 0.0138], ["N", 0.336, 0.5036, 0.014], ["N", 0.5055, 0.8355, 0.0142], ["N", 0.4982, 0.3331, 0.0118], ["N", 0.6688, 0.666, 0.0136], ["N", 0.8332, 0.0017, 0.0118], ["N", 0.6691, 0.1713, 0.0115], ["N", 0.8372, 0.4993, 0.0127], ["N", 0.0063, 0.8362, 0.0118], ["N", 0.001, 0.3327, 0.0104], ["Ga", 0.1662, 0.6671, 0.0513], ["Ga", 0.3335, 0.9992, 0.0513], ["Ga", 0.1665, 0.1664, 0.0516], ["Ga", 0.3337, 0.5003, 0.052], ["Ga", 0.5011, 0.834, 0.0521], ["Ga", 0.4995, 0.3329, 0.051], ["Ga", 0.667, 0.6668, 0.0518], ["Ga", 0.8334, 0.0007, 0.0507], ["Ga", 0.6674, 0.1675, 0.0507], ["Ga", 0.8341, 0.4996, 0.0511], ["Ga", 0.0016, 0.8342, 0.0508], ["Ga", 0.9998, 0.3331, 0.0502], ["N", 0.0, 0.5, 0.0639], ["N", 0.1667, 0.8333, 0.0639], ["N", 0.0, 0.0, 0.0639], ["N", 0.1667, 0.3333, 0.0639], ["N", 0.3333, 0.6667, 0.0639], ["N", 0.3333, 0.1667, 0.0639], ["N", 0.5, 0.5, 0.0639], ["N", 0.6667, 0.8333, 0.0639], ["N", 0.5, 0.0, 0.0639], ["N", 0.6667, 0.3333, 0.0639], ["N", 0.8333, 0.6667, 0.0639], ["N", 0.8333, 0.1667, 0.0639], ["Ga", 0.0, 0.5, 0.1026], ["Ga", 0.1667, 0.8333, 0.1026], ["Ga", 0.0, 0.0, 0.1026], ["Ga", 0.1667, 0.3333, 0.1026], ["Ga", 0.3333, 0.6667, 0.1026], ["Ga", 0.3333, 0.1667, 0.1026], ["Ga", 0.5, 0.5, 0.1026], ["Ga", 0.6667, 0.8333, 0.1026], ["Ga", 0.5, 0.0, 0.1026], ["Ga", 0.6667, 0.3333, 0.1026], ["Ga", 0.8333, 0.6667, 0.1026], ["Ga", 0.8333, 0.1667, 0.1026], ["N", 0.1667, 0.6667, 0.1152], ["N", 0.3333, 1.0, 0.1152], ["N", 0.1667, 0.1667, 0.1152], ["N", 0.3333, 0.5, 0.1152], ["N", 0.5, 0.8333, 0.1152], ["N", 0.5, 0.3333, 0.1152], ["N", 0.6667, 0.6667, 0.1152], ["N", 0.8333, 1.0, 0.1152], ["N", 0.6667, 0.1667, 0.1152], ["N", 0.8333, 0.5, 0.1152], ["N", 0.0, 0.8333, 0.1152], ["N", 1.0, 0.3333, 0.1152], ["Ga", 0.1667, 0.6667, 0.1538], ["Ga", 0.3333, 1.0, 0.1538], ["Ga", 0.1667, 0.1667, 0.1538], ["Ga", 0.3333, 0.5, 0.1538], ["Ga", 0.5, 0.8333, 0.1538], ["Ga", 0.5, 0.3333, 0.1538], ["Ga", 0.6667, 0.6667, 0.1538], ["Ga", 0.8333, 1.0, 0.1538], ["Ga", 0.6667, 0.1667, 0.1538], ["Ga", 0.8333, 0.5, 0.1538], ["Ga", 0.0, 0.8333, 0.1538], ["Ga", 1.0, 0.3333, 0.1538], ["N", 0.0, 0.5, 0.1665], ["N", 0.1667, 0.8333, 0.1665], ["N", 0.0, 0.0, 0.1665], ["N", 0.1667, 0.3333, 0.1665], ["N", 0.3333, 0.6667, 0.1665], ["N", 0.3333, 0.1667, 0.1665], ["N", 0.5, 0.5, 0.1665], ["N", 0.6667, 0.8333, 0.1665], ["N", 0.5, 0.0, 0.1665], ["N", 0.6667, 0.3333, 0.1665], ["N", 0.8333, 0.6667, 0.1665], ["N", 0.8333, 0.1667, 0.1665], ["Ga", 0.0, 0.5, 0.2051], ["Ga", 0.1667, 0.8333, 0.2051], ["Ga", 0.0, 0.0, 0.2051], ["Ga", 0.1667, 0.3333, 0.2051], ["Ga", 0.3333, 0.6667, 0.2051], ["Ga", 0.3333, 0.1667, 0.2051], ["Ga", 0.5, 0.5, 0.2051], ["Ga", 0.6667, 0.8333, 0.2051], ["Ga", 0.5, 0.0, 0.2051], ["Ga", 0.6667, 0.3333, 0.2051], ["Ga", 0.8333, 0.6667, 0.2051], ["Ga", 0.8333, 0.1667, 0.2051], ["N", 0.1667, 0.6667, 0.2178], ["N", 0.3333, 1.0, 0.2178], ["N", 0.1667, 0.1667, 0.2178], ["N", 0.3333, 0.5, 0.2178], ["N", 0.5, 0.8333, 0.2178], ["N", 0.5, 0.3333, 0.2178], ["N", 0.6667, 0.6667, 0.2178], ["N", 0.8333, 1.0, 0.2178], ["N", 0.6667, 0.1667, 0.2178], ["N", 0.8333, 0.5, 0.2178], ["N", 0.0, 0.8333, 0.2178], ["N", 1.0, 0.3333, 0.2178], ["H", 0.3333, 1.0, 0.2379], ["H", 0.1667, 0.1667, 0.2379], ["H", 0.3333, 0.5, 0.2379], ["H", 0.5, 0.8333, 0.2379], ["H", 0.6667, 0.6667, 0.2379], ["H", 0.6667, 0.1667, 0.2379], ["H", 0.8333, 0.5, 0.2379], ["H", 0.0, 0.8333, 0.2379], ["H", 1.0, 0.3333, 0.2379], ["O", 0.7784, 0.5937, 0.8636], ["O", 0.369, 0.1856, 0.5905], ["O", 0.9628, 0.6173, 0.916], ["O", 0.3739, 0.5318, 0.9252], ["O", 0.113, 0.8079, 0.7147], ["Ge", 0.0203, 0.3463, 0.8996], ["O", 0.0906, 0.2791, 0.9228], ["O", 0.9336, 0.1743, 0.6903], ["O", 0.616, 0.0605, 0.9], ["Ge", 0.1394, 0.8404, 0.6809], ["O", 0.7785, 0.6327, 0.5918], ["O", 0.3597, 0.0704, 0.874], ["O", 0.1167, 0.1839, 0.6336], ["Ge", 0.7129, 0.3161, 0.7244], ["O", 0.0969, 0.9668, 0.6709], ["O", 0.708, 0.5895, 0.6744], ["Ge", 0.9586, 0.7156, 0.8506], ["O", 0.2526, 0.3508, 0.9686], ["O", 0.0276, 0.5152, 0.7513], ["O", 0.3964, 0.8321, 0.8738], ["O", 0.343, 0.261, 0.9237], ["O", 0.8737, 0.2757, 0.8224], ["O", 0.5369, 0.5393, 0.9637], ["Ge", 0.4866, 0.0146, 0.8745], ["O", 0.7992, 0.1426, 0.9599], ["Ge", 0.1785, 0.9917, 0.8807], ["O", 0.5483, 0.2015, 0.7375], ["Ge", 0.4955, 0.6718, 0.9483], ["O", 0.406, 0.0246, 0.9274], ["O", 0.8518, 0.953, 0.7932], ["O", 0.8538, 0.838, 0.87], ["O", 0.0012, 0.478, 0.5925], ["O", 0.1817, 0.4222, 0.7249], ["Ge", 0.0167, 0.4159, 0.7238], ["O", 0.1959, 0.8104, 0.9619], ["O", 0.2059, 0.2855, 0.6804], ["O", 0.8435, 0.1736, 0.5879], ["O", 0.1778, 0.468, 0.6375], ["O", 0.6579, 0.3551, 0.9624], ["Ge", 0.0836, 0.6544, 0.9406], ["O", 0.3038, 0.6298, 0.5903], ["O", 0.774, 0.485, 0.7365], ["O", 0.4988, 0.8, 0.9245], ["O", 0.0949, 0.0811, 0.8688], ["O", 0.9513, 0.7913, 0.8209], ["Zr", 0.6512, 0.1752, 0.9313], ["O", 0.9434, 0.2218, 0.8739], ["Ge", 0.914, 0.0255, 0.8739], ["Ge", 0.8382, 0.8962, 0.76], ["Ge", 0.3426, 0.019, 0.6024], ["O", 0.5747, 0.5989, 0.6305], ["O", 0.2716, 0.0856, 0.968], ["Ge", 0.8716, 0.4301, 0.8295], ["O", 0.911, 0.3853, 0.6459], ["O", 0.146, 0.9765, 0.9151], ["Zr", 0.5437, 0.3797, 0.6098], ["O", 0.7886, 0.3543, 0.861], ["Ge", 0.7852, 0.173, 0.8507], ["O", 0.8276, 0.4841, 0.8004], ["Ge", 0.2619, 0.3529, 0.9349], ["Ge", 0.3007, 0.4001, 0.7058], ["Ge", 0.2896, 0.0894, 0.9345], ["Ge", 0.9896, 0.1559, 0.6055], ["Zr", 0.0331, 0.303, 0.6599], ["O", 0.1637, 0.499, 0.8877], ["O", 0.0632, 0.7823, 0.7673], ["Ge", 0.6871, 0.6988, 0.862], ["O", 0.6835, 0.3136, 0.6901], ["Zr", 0.7889, 0.4657, 0.8965], ["O", 0.2458, 0.7192, 0.9225], ["Ge", 0.5329, 0.5206, 0.6621], ["Zr", 0.772, 0.0113, 0.7043], ["Zr", 0.831, 0.99, 0.9446], ["Zr", 0.361, 0.6629, 0.8922], ["Ge", 0.1138, 0.9033, 0.7424], ["O", 0.7853, 0.719, 0.7733], ["O", 0.5991, 0.0009, 0.6914], ["O", 0.1859, 0.8808, 0.5912], ["O", 0.9659, 0.7018, 0.6697], ["O", 0.4432, 0.3484, 0.6492], ["O", 0.3758, 0.1321, 0.6904], ["O", 0.8594, 0.0054, 0.9072], ["O", 0.6624, 0.3159, 0.589], ["O", 0.6212, 0.3023, 0.9107], ["O", 0.5313, 0.652, 0.8772], ["O", 0.104, 0.8206, 0.8693], ["Ge", 0.847, 0.773, 0.667], ["O", 0.6638, 0.8131, 0.9632], ["O", 0.8921, 0.1669, 0.6329], ["O", 0.3442, 0.0641, 0.6363], ["O", 0.8425, 0.8239, 0.6349], ["O", 0.0294, 0.5164, 0.9626], ["O", 0.5157, 0.9855, 0.9647], ["O", 0.8337, 0.6534, 0.9654], ["O", 0.9881, 0.9574, 0.7404], ["O", 0.6693, 0.824, 0.5913], ["O", 0.1328, 0.3226, 0.59], ["O", 0.8023, 0.8617, 0.6889], ["Zr", 0.2418, 0.1552, 0.6558], ["O", 0.6904, 0.5588, 0.9173], ["Ge", 0.377, 0.8558, 0.9443], ["O", 0.6167, 0.1309, 0.6399], ["Ge", 0.7187, 0.7272, 0.6101], ["O", 0.4376, 0.5428, 0.6877], ["O", 0.599, 0.0949, 0.8478], ["O", 0.9901, 0.0177, 0.5901], ["O", 0.4852, 0.4733, 0.5865], ["O", 0.0057, 0.5886, 0.8426], ["Ge", 0.3935, 0.1818, 0.7241], ["Ge", 0.8062, 0.7891, 0.8069], ["Ge", 0.6848, 0.5218, 0.9501], ["O", 0.7932, 0.0148, 0.8496], ["O", 0.713, 0.4192, 0.6354], ["O", 0.7327, 0.9342, 0.7414], ["O", 0.296, 0.8576, 0.6711], ["O", 0.369, 0.6924, 0.9669], ["O", 0.2726, 0.0569, 0.7454], ["O", 0.9982, 0.4621, 0.6916], ["Ge", 0.1598, 0.4916, 0.6045], ["O", 0.8688, 0.3381, 0.9135], ["O", 0.6614, 0.7007, 0.8274], ["Zr", 0.9071, 0.5836, 0.7663], ["O", 0.9845, 0.0085, 0.9642], ["Zr", 0.4838, 0.0478, 0.6692], ["Zr", 0.8294, 0.4724, 0.6682], ["Zr", 0.7706, 0.263, 0.6173], ["O", 0.8394, 0.2636, 0.7301], ["O", 0.4838, 0.0054, 0.5909], ["O", 0.3844, 0.3355, 0.7259]]}, "definitions": "The barrier for holes is the channel's valence edge less the insulator's, and that for electrons is the insulator's conduction edge less the channel's. By our own rule, the glass's valence edge passes over one filled level for every 20 anions, which in oxides usually puts it 0.2 to 0.7 eV under the highest, and with nitrogen can put it further. Its conduction edge passes over up to as many empty levels that are spread over fewer than ten atoms.", "run_times": ["r²SCAN and HSE06 on the channel's crystal (4 atoms): 11 s on 16 vCPUs (Intel Xeon).", "melt, quench and vibrations of the glass with PET-MAD, 6 runs (111 atoms): 2,036 to 2,471 s each on 4 vCPUs (AMD EPYC).", "r²SCAN relaxation of the glass in the DFT code, 6 runs (111 atoms): 193 to 718 s each on 16 vCPUs (AMD EPYC, Intel Xeon).", "levels of the glass in the DFT code, once with HSE06 and twice with dielectric-dependent PBE0, 6 runs (111 atoms): 294 to 1,999 s each on 16 vCPUs (AMD EPYC, Intel Xeon).", "melt and quench of the insulator on the channel with PET-MAD, 10 runs (297 atoms): 1,372 to 2,050 s each on 16 vCPUs (AMD EPYC).", "r²SCAN relaxation of the stack in the DFT code, 10 runs (387 atoms): 404 to 2,737 s each on 16 vCPUs (AMD EPYC, Intel Xeon)."]}